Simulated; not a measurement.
{"material": "amorphous SiO₂/largely crystalline HfO₂ with an oxide layer of V, at 3.6×10¹⁴ cations/cm²", "family": "thinner and thicker dipole layers between amorphous silica and largely crystalline hafnia", "design": {"dopant": "V", "codopant": null, "share": 50, "cations": 4}, "added_cations_1e14_per_cm2": {"V": 3.63}, "method": "Learned potentials made this structure. NEP89 quenched the two films, and PET-MAD relaxed them, and then, with every mass set to 25 u, melted the middle of the stack at 5000 K, held it at 3200 K for 4.5 ps, cooled it to 1400 K in 9 ps and then to 100 K, and relaxed it. r²SCAN at 500 eV (PAW, Γ point, dipole correction) then relaxed it for up to 12 steps, towards 0.12 eV/Å. Atoms tagged 0 stayed where the potentials put them, and those tagged 2 moved as one body. The undoped stacks' and crystalline oxides' values were calculated beforehand in the DFT code, with the same PAW files. A threshold shift is the vacuum step of a blank, which is the same stack with a layer of HfO₂, less this stack's. The blank's layer has as many cations as this one. What HSE06 adds to the blank is taken from a blank with eight. No cell was tested for whether bonds still join the silica to the hafnia.", "check_against_measurements": "At this dose the method failed its check. With La, Al and Y, mean shifts from the blank were 0.165 V off, where predicting no shift gives 0.166, though the three came out in the measured order. From the stack with no layer, which wasn't the check's zero, they were 0.05 V off. The measured values were interpolated or scaled from other doses, and the other elements and quantities are unchecked at this one. No measured shift was compared for V.", "limits": "There is no silicon channel, gate metal or fixed charge, and the layer was put at the interface by hand. The potentials have no explicit long-range electrostatics. PET-MAD's energies favour large dipoles more than r²SCAN's do, so it probably exaggerates differences between layers. The slab's free faces can set its gap. The melt's height is fixed by an assumed volume for each oxide, which the added thickness mostly repeats.", "note": "This is one small glass. Its step scatters from glass to glass by 0.6 to 1.2 V, depending on the layer, so only the mean of many is a prediction. A state's shares are as the DFT code divides it among the atoms, and another division would give other shares.", "zero_of_the_shifts": "The blank only adds HfO₂ to HfO₂, which should shift nothing, yet its vacuum step lies 0.21 ± 0.05 V from that of the stack with no layer, for an unknown cause. So the zero of these shifts is unsure by about that much, and those from the blank were mostly more negative than the measured ones. This layer's mean shift is negative from the blank and positive from the stack with no layer, so the calculation doesn't show which way it moves a threshold.", "threshold_shift_of_all_cells_V": {"mean": -0.183, "standard_error": 0.064, "cells": 127, "mean_from_the_stack_with_no_layer": 0.032}, "r2SCAN": {"vacuum_step_hafnia_less_silica_eV": -1.287, "slab_gap_eV": 2.024, "highest_filled_state_shares": {"O": 0.95, "Si": 0.0, "Hf": 0.05, "V": 0.0}, "lowest_empty_state_shares": {"O": 0.29, "Si": 0.0, "Hf": 0.02, "V": 0.69}, "threshold_shift_V": 0.098, "largest_force_left_eV_per_angstrom": 0.104, "dopants": {"V": {"effective_coordination_number": 3.71, "oxygen_bond_angstrom": 1.698, "share_of_its_oxygens_on_Si": 0.21, "share_of_its_oxygens_on_Hf": 0.57}}, "Si_O_Si_bridges": 44, "oxygens_on_one_Si": 8, "O_O_bonds": 0}, "structure_from_the_learned_potentials": {"cell_angstrom": [10.5, 10.5, 28.0], "elements": "O O Si O O O O O O O Si O O O Si Si O O Si Si O O Si Si O O Si O Si Si O Si Si Si Si Si O Si Si O Si O Si O O O O O Si O O O O O O Si O O O O O O O Si O O Si O O O O O O Hf Hf Hf O O O Hf O O O O O Hf O O O Hf Hf Hf O O O Hf O O O O O Hf O O O O O O O Hf O O O O Hf O Hf O O Hf Hf O O O Hf O O O O O Hf O Hf Hf Hf Hf O Hf O O O Hf O Hf O V O V O V O O O O O O O V", "tags": "10100010110100101111011010000011100011111111101011110000100000100001011122112221211122111112122221211212212122121111121221112222222111121112222111111111111111", "positions_angstrom": [[8.544, 8.762, 9.872], [10.096, 2.97, 5.936], [1.117, 10.009, 11.106], [10.276, 7.886, 8.059], [8.275, 9.634, 7.416], [0.673, 5.413, 7.177], [7.862, 5.221, 10.652], [6.567, 9.819, 5.271], [1.204, 6.227, 9.609], [2.644, 10.153, 11.608], [7.968, 6.648, 6.285], [9.295, 9.941, 14.68], [10.433, 0.871, 7.48], [6.603, 4.826, 8.277], [8.133, 5.932, 12.101], [10.237, 1.318, 5.926], [2.084, 5.438, 15.414], [0.357, 0.781, 11.767], [9.248, 1.127, 11.642], [2.25, 5.594, 10.691], [8.426, 7.992, 5.429], [3.669, 2.056, 11.014], [2.944, 1.329, 15.049], [3.906, 7.888, 7.835], [3.29, 6.742, 11.161], [9.047, 0.356, 5.301], [1.273, 0.52, 8.311], [5.052, 3.951, 6.455], [8.095, 9.594, 5.803], [8.754, 8.41, 8.367], [5.567, 3.799, 10.436], [4.599, 7.475, 10.602], [4.141, 3.178, 9.956], [2.573, 0.771, 5.771], [4.541, 2.48, 6.906], [5.128, 10.182, 5.936], [0.193, 8.73, 11.508], [0.244, 4.302, 12.438], [9.059, 8.777, 11.391], [9.508, 5.312, 12.635], [6.457, 5.041, 9.877], [5.698, 6.427, 10.144], [3.497, 0.94, 12.134], [3.046, 4.378, 9.938], [3.176, 1.018, 18.136], [2.347, 10.496, 7.207], [0.304, 3.594, 13.932], [4.578, 6.407, 7.686], [10.28, 2.746, 9.584], [0.082, 3.532, 10.986], [6.92, 5.75, 13.11], [9.125, 1.681, 10.103], [7.896, 7.128, 7.854], [5.435, 1.147, 6.618], [3.135, 2.264, 6.11], [9.962, 4.317, 6.898], [8.489, 10.205, 11.899], [4.354, 2.448, 8.512], [2.32, 7.533, 7.596], [6.473, 6.124, 5.928], [8.878, 5.3, 6.175], [1.109, 0.936, 5.09], [4.174, 8.413, 9.344], [0.96, 6.769, 8.071], [9.624, 3.639, 8.345], [4.681, 8.892, 6.821], [5.628, 5.337, 7.078], [1.213, 1.992, 9.142], [3.78, 10.468, 5.012], [0.886, 8.261, 14.363], [2.804, 1.541, 13.47], [1.173, 9.929, 9.478], [5.744, 5.669, 20.978], [6.999, 2.167, 22.559], [9.997, 2.281, 18.353], [6.488, 2.529, 19.036], [8.467, 5.671, 21.164], [5.744, 2.168, 20.977], [5.707, 0.418, 22.934], [0.712, 4.046, 15.941], [5.705, 7.424, 22.933], [9.945, 0.396, 19.206], [7.262, 0.945, 15.281], [2.08, 9.015, 18.629], [0.452, 3.92, 22.925], [9.583, 7.419, 21.452], [4.964, 0.398, 12.599], [5.042, 9.337, 17.353], [7.131, 4.402, 19.211], [3.112, 9.702, 17.149], [0.186, 9.032, 18.856], [7.001, 9.166, 22.559], [6.276, 0.425, 18.907], [3.219, 2.17, 21.173], [5.747, 9.164, 20.976], [9.581, 3.919, 21.451], [0.453, 0.419, 22.926], [8.163, 7.39, 15.3], [8.469, 9.168, 21.165], [4.55, 3.794, 19.345], [7.522, 9.392, 17.0], [4.331, 7.422, 21.463], [3.105, 7.772, 16.345], [8.148, 7.417, 22.982], [2.893, 3.919, 22.985], [7.22, 7.148, 19.037], [5.705, 3.922, 22.934], [10.11, 2.254, 16.225], [8.146, 3.919, 22.978], [1.744, 9.168, 22.559], [9.766, 7.309, 19.24], [0.451, 7.419, 22.926], [6.39, 9.055, 14.458], [0.06, 8.92, 16.811], [5.561, 5.685, 18.776], [4.908, 6.003, 15.025], [3.321, 2.933, 17.831], [0.495, 5.663, 20.969], [8.076, 2.107, 17.925], [1.745, 5.667, 22.558], [7.0, 5.669, 22.559], [9.597, 3.974, 19.328], [1.338, 3.355, 17.863], [1.851, 0.143, 15.569], [9.582, 0.42, 21.453], [3.216, 9.172, 21.173], [2.892, 0.42, 22.988], [3.217, 5.671, 21.172], [0.492, 2.167, 20.971], [8.148, 0.418, 22.98], [4.333, 0.42, 21.464], [4.682, 7.478, 19.32], [8.632, 2.25, 14.775], [6.201, 8.821, 18.945], [6.014, 0.629, 16.749], [4.333, 3.922, 21.462], [2.715, 2.733, 15.805], [6.902, 5.651, 15.105], [6.827, 5.695, 17.133], [0.494, 9.164, 20.971], [8.465, 2.168, 21.165], [1.746, 2.169, 22.557], [2.891, 7.419, 22.986], [8.683, 5.633, 18.448], [8.385, 7.543, 12.112], [3.494, 6.175, 15.998], [3.74, 8.821, 13.835], [7.867, 9.029, 15.363], [9.782, 5.119, 16.824], [0.418, 9.468, 15.243], [7.629, 3.843, 15.048], [8.762, 2.096, 12.808], [3.922, 5.256, 17.424], [5.343, 8.343, 11.75], [4.284, 0.58, 15.591], [1.602, 5.135, 12.104], [5.393, 2.467, 17.318], [5.115, 9.252, 13.209]]}, "structure_after_r2SCAN": {"cell_angstrom": [10.5, 10.5, 28.0], "elements": "O O Si O O O O O O O Si O O O Si Si O O Si Si O O Si Si O O Si O Si Si O Si Si Si Si Si O Si Si O Si O Si O O O O O Si O O O O O O Si O O O O O O O Si O O Si O O O O O O Hf Hf Hf O O O Hf O O O O O Hf O O O Hf Hf Hf O O O Hf O O O O O Hf O O O O O O O Hf O O O O Hf O Hf O O Hf Hf O O O Hf O O O O O Hf O Hf Hf Hf Hf O Hf O O O Hf O Hf O V O V O V O O O O O O O V", "tags": "10100010110100101111011010000011100011111111101011110000100000100001011122112221211122111112122221211212212122121111121221112222222111121112222111111111111111", "positions_angstrom": [[8.55, 8.786, 9.864], [10.096, 2.97, 5.936], [1.143, 9.997, 11.103], [10.276, 7.886, 8.059], [8.275, 9.634, 7.416], [0.673, 5.413, 7.177], [7.896, 5.194, 10.622], [6.567, 9.819, 5.271], [1.216, 6.223, 9.606], [2.673, 10.131, 11.602], [7.968, 6.648, 6.285], [9.465, 9.924, 14.624], [10.433, 0.871, 7.48], [6.603, 4.826, 8.277], [8.182, 5.916, 12.06], [10.237, 1.318, 5.926], [2.222, 5.425, 15.32], [0.385, 0.766, 11.775], [9.277, 1.116, 11.628], [2.282, 5.604, 10.676], [8.426, 7.992, 5.429], [3.659, 2.049, 10.984], [3.072, 1.323, 15.015], [3.906, 7.888, 7.835], [3.309, 6.769, 11.146], [9.047, 0.356, 5.301], [1.273, 0.52, 8.311], [5.052, 3.951, 6.455], [8.095, 9.594, 5.803], [8.754, 8.41, 8.367], [5.595, 3.768, 10.438], [4.634, 7.473, 10.589], [4.159, 3.177, 9.95], [2.573, 0.771, 5.771], [4.541, 2.48, 6.906], [5.128, 10.182, 5.936], [0.212, 8.719, 11.488], [0.287, 4.298, 12.408], [9.08, 8.774, 11.375], [9.57, 5.328, 12.596], [6.473, 5.017, 9.877], [5.711, 6.396, 10.152], [3.541, 0.922, 12.096], [3.089, 4.397, 9.927], [3.334, 1.018, 18.074], [2.347, 10.496, 7.207], [0.334, 3.579, 13.897], [4.578, 6.407, 7.686], [10.297, 2.742, 9.568], [0.103, 3.53, 10.964], [6.981, 5.712, 13.077], [9.167, 1.653, 10.084], [7.896, 7.128, 7.854], [5.435, 1.147, 6.618], [3.135, 2.264, 6.11], [9.962, 4.317, 6.898], [8.52, 10.196, 11.904], [4.354, 2.448, 8.512], [2.32, 7.533, 7.596], [6.473, 6.124, 5.928], [8.878, 5.3, 6.175], [1.109, 0.936, 5.09], [4.21, 8.415, 9.335], [0.96, 6.769, 8.071], [9.624, 3.639, 8.345], [4.681, 8.892, 6.821], [5.628, 5.337, 7.078], [1.23, 1.997, 9.123], [3.78, 10.468, 5.012], [1.064, 8.249, 14.292], [2.88, 1.524, 13.441], [1.189, 9.934, 9.479], [5.87, 5.676, 20.913], [7.125, 2.174, 22.494], [10.16, 2.292, 18.31], [6.637, 2.534, 18.974], [8.593, 5.678, 21.099], [5.871, 2.174, 20.912], [5.833, 0.425, 22.869], [0.849, 4.058, 15.904], [5.831, 7.431, 22.868], [10.106, 0.394, 19.134], [7.46, 0.955, 15.26], [2.236, 9.02, 18.588], [0.578, 3.926, 22.86], [9.709, 7.426, 21.387], [5.028, 0.393, 12.512], [5.184, 9.342, 17.297], [7.273, 4.409, 19.149], [3.258, 9.677, 17.096], [0.342, 9.032, 18.798], [7.127, 9.173, 22.494], [6.445, 0.429, 18.823], [3.345, 2.177, 21.108], [5.874, 9.171, 20.911], [9.708, 3.926, 21.386], [0.579, 0.426, 22.861], [8.286, 7.393, 15.212], [8.595, 9.175, 21.1], [4.691, 3.797, 19.283], [7.677, 9.377, 16.929], [4.457, 7.429, 21.398], [3.236, 7.766, 16.284], [8.275, 7.424, 22.917], [3.02, 3.926, 22.92], [7.367, 7.165, 18.991], [5.832, 3.928, 22.869], [10.266, 2.27, 16.187], [8.272, 3.926, 22.913], [1.87, 9.175, 22.494], [9.915, 7.318, 19.18], [0.578, 7.426, 22.861], [6.543, 9.124, 14.393], [0.235, 8.864, 16.749], [5.697, 5.694, 18.716], [5.032, 6.016, 14.977], [3.475, 2.93, 17.777], [0.621, 5.67, 20.904], [8.247, 2.133, 17.89], [1.871, 5.674, 22.493], [7.127, 5.676, 22.494], [9.749, 3.987, 19.269], [1.494, 3.379, 17.81], [1.984, 0.143, 15.546], [9.708, 0.427, 21.388], [3.343, 9.179, 21.108], [3.019, 0.427, 22.923], [3.344, 5.678, 21.107], [0.618, 2.174, 20.906], [8.274, 0.425, 22.916], [4.459, 0.427, 21.4], [4.817, 7.484, 19.248], [8.785, 2.293, 14.734], [6.342, 8.826, 18.89], [6.158, 0.629, 16.677], [4.46, 3.928, 21.397], [2.866, 2.736, 15.757], [7.026, 5.658, 15.069], [6.961, 5.722, 17.088], [0.62, 9.171, 20.906], [8.591, 2.175, 21.1], [1.872, 2.176, 22.492], [3.017, 7.426, 22.922], [8.826, 5.646, 18.409], [8.407, 7.526, 12.067], [3.617, 6.166, 15.934], [3.89, 8.834, 13.825], [8.026, 9.039, 15.293], [9.933, 5.146, 16.778], [0.58, 9.439, 15.191], [7.765, 3.862, 15.047], [8.788, 2.111, 12.763], [4.044, 5.258, 17.358], [5.422, 8.342, 11.709], [4.429, 0.588, 15.524], [1.649, 5.121, 12.085], [5.55, 2.469, 17.252], [5.242, 9.272, 13.157]]}, "run_times": ["melt and quench of 2 cells with the learned potential PET-MAD, 64 runs (158 atoms): 4,164 to 5,514 s each on 4 vCPUs (AMD EPYC).", "r²SCAN relaxation, 128 runs (158 atoms): 107 to 878 s each on 16 vCPUs (AMD EPYC, Intel Xeon).", "HSE06 single point, 4 runs (158 atoms): 490 to 1,251 s each on 16 vCPUs (AMD EPYC, Intel Xeon)."]}